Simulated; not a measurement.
{"material": "amorphous Zr₂Al₂O₇", "defect": "holes trapped by the film itself, singly and as a closed-shell pair", "method": "These results are calculated by density functional theory, in the hybrid HSE06 unless a key names another functional. The film is modelled by 6 periodic cells, with no surface, which were chosen from 8 for a low energy and a wide gap. First the learned potential PET-MAD-S 1.6 quenched them from the melt at about 60 K/ps, with springs to keep hot anions from pairing. r²SCAN then aged each by keeping whichever of over 100 local disturbances lowered it, and r²SCAN+rVV10 relaxed it to zero stress. Plain r²SCAN then relaxed its atoms once more. Each site is one cell, with the deepest trap that was found in it at each charge. A pair can lie elsewhere than a single carrier, or switch several bonds, so U needn't be one trap's. Our plane-wave PAW DFT code relaxed each charge at fixed volume and spin, first in r²SCAN (500 eV) from distorted starts and from the neighbouring charges' structures, and then in HSE06 (450 eV) from the best of those, at Γ. Spin–orbit coupling and zero-point motion are left out. Charged cells have Kumagai and Oba's correction, and vertical levels that of Gake et al., both in our own code, with the film's dielectric constants from perturbation theory in r²SCAN, at Γ in one to three of its cells.", "known_error": "In our tests, mostly on vacancies, H and main-group guests in oxides and nitrides, a site's thermodynamic level in HSE06 moved by 0.05 eV in VASP at the same structures (root mean square), by 0.2 in a cell four times as large, and by 0.2 with 60% more starts, which moved a mean of six sites by 0.1. Most hardly moved, and a few by 1 eV or more. Those starts moved HSE06's vertical levels by 0.4 eV, and formation energies in both HSE06 and r²SCAN by 0.2, apart from two sites in Si₃N₄. Where we compared them, HSE06's gaps of such cells lay from about 1.5 eV under measured ones (SiO₂ and AlN) to about 1 over (Nb₂O₅), so whether a level near an edge is in a real film's gap isn't settled.", "check_against_measurements": "In HSE06, eleven vertical levels in amorphous oxides were 0.9 eV from measured absorption, photoemission and detrapping energies (root mean square), which misses our bar of 0.6, though an absorption also has the attraction that these leave out. The error in a change was 1.2 eV, against 2.1 for predicting none. HSE06's thermodynamic levels in two silicate glasses failed against redox potentials in melts: under 80% of pairs were in order, and changes were worse than predicting none. A melt compensates each charge and these cells don't, and the errors follow the defect's charge, by about 1 eV for each unit.", "definitions": "A level is the Fermi level at which two relaxed charges are equal in energy, whatever barrier lies between them. A vertical level keeps the atoms of its first charge, and has no attraction between electron and hole. Each method's edges are its own highest filled and lowest empty levels of the same cell with nothing added. They can be tail states, and they and the film's own traps can lie on the miscoordinated atoms that a fast quench leaves. U is the level at which a charge gains an electron less that at which it loses one. A carrier counts as spread if under about half of it lies in a sphere of 15 atoms' volume. So small a cell can't hold a shallow, hydrogen-like state. A state with no unpaired electron is spin-restricted. Each method has its own state of each charge, which is the lowest that it found, except that one with a spread carrier has to be 0.7 eV lower to count. Charges that weren't tried can be lower, as the film itself can trap further carriers. A bond is any contact within 0.45 Å of the covalent radii's sum that no third atom bridges at over 80°.", "charges_tried": ["+2", "+1", "0"], "sites": 6, "levels": [{"charges": "+2/+1", "above_valence_edge_in_hse06_ev": {"mean": 1.41, "standard_deviation": 0.18, "sites": 6}, "below_conduction_edge_in_hse06_ev": {"mean": 3.86, "standard_deviation": 0.19, "sites": 6}, "above_valence_edge_by_site_in_hse06_ev": [1.45, 1.47, 1.36, 1.6, 1.07, 1.51], "above_valence_edge_in_r2scan_ev": {"mean": 0.36, "standard_deviation": 0.2, "sites": 6}}, {"charges": "+1/0", "above_valence_edge_in_hse06_ev": {"mean": 0.92, "standard_deviation": 0.11, "sites": 6}, "below_conduction_edge_in_hse06_ev": {"mean": 4.35, "standard_deviation": 0.21, "sites": 6}, "above_valence_edge_by_site_in_hse06_ev": [1.0, 0.94, 1.06, 0.8, 0.78, 0.95], "above_valence_edge_in_r2scan_ev": {"mean": 0.19, "standard_deviation": 0.08, "sites": 6}}, {"charges": "+2/0", "above_valence_edge_in_hse06_ev": {"mean": 1.17, "standard_deviation": 0.12, "sites": 6}, "below_conduction_edge_in_hse06_ev": {"mean": 4.11, "standard_deviation": 0.17, "sites": 6}, "above_valence_edge_by_site_in_hse06_ev": [1.23, 1.21, 1.21, 1.2, 0.92, 1.23], "above_valence_edge_in_r2scan_ev": {"mean": 0.28, "standard_deviation": 0.1, "sites": 6}}], "vertical_levels": [{"from_charge": "+2", "to_charge": "+1", "above_valence_edge_in_hse06_ev": {"mean": 4.97, "standard_deviation": 0.45, "sites": 2}, "below_conduction_edge_in_hse06_ev": {"mean": 0.29, "standard_deviation": 0.05, "sites": 2}, "above_valence_edge_by_site_in_hse06_ev": [5.29, null, null, null, 4.66, null], "notes_on_hse06": ["At 4 of the 6 sites there is no value, as a carrier lay away from the defect, the orbital nearest the gap wasn't the defect's, the changed state wasn't found on it, or a calculation failed. The mean leaves such sites out."]}, {"from_charge": "+1", "to_charge": "0", "above_valence_edge_in_hse06_ev": {"mean": 2.68, "standard_deviation": 0.27, "sites": 6}, "below_conduction_edge_in_hse06_ev": {"mean": 2.59, "standard_deviation": 0.27, "sites": 6}, "above_valence_edge_by_site_in_hse06_ev": [2.76, 2.96, 2.96, 2.37, 2.38, 2.64]}], "u_by_charge_in_hse06_ev": {"+1": {"mean": -0.49, "standard_deviation": 0.19, "sites": 6}}, "states_in_hse06": [{"charge": "+2", "sites_by_where_its_carriers_lie": {"bound": 6}, "sites_where_it_is_the_lowest_of_the_charges_tried_somewhere_in_the_gap": 6, "sites_by_unpaired_electrons": {"0": 6}, "sites_with_a_new_bond_between_anions": {"O–O": 6}}, {"charge": "+1", "sites_by_where_its_carriers_lie": {"bound": 6}, "sites_where_it_is_the_lowest_of_the_charges_tried_somewhere_in_the_gap": 0, "sites_by_unpaired_electrons": {"1": 6}, "sites_by_element_with_most_spin": {"O": 6}}, {"charge": "0", "sites_where_it_is_the_lowest_of_the_charges_tried_somewhere_in_the_gap": 6, "sites_by_unpaired_electrons": {"0": 6}}], "film": {"cells": 6, "atoms_in_a_cell": {"Al": 20, "O": 70, "Zr": 20}, "atoms_of_all_its_cells_by_number_of_bonds_in_r2scan": {"Al": {"4": 47, "5": 56, "6": 17}, "O": {"2": 7, "3": 295, "4": 111, "5": 7}, "Zr": {"5": 6, "6": 38, "7": 58, "8": 18}}, "density_in_r2scan_rvv10_g_per_cm3": 4.6, "static_dielectric_constant_in_r2scan": 15.85, "electronic_dielectric_constant_in_r2scan": 3.96, "gap_in_hse06_ev": 5.27, "gap_in_r2scan_ev": 4.08}, "run_times": ["a batch of r²SCAN relaxations in our DFT code, 56 runs (110 atoms): 10 to 371 s each on 16 vCPUs (AMD EPYC).", "a batch of HSE06 relaxations in our DFT code, 37 runs (110 atoms): 35 to 1,506 s each on 16 vCPUs (AMD EPYC, Intel Xeon).", "a batch of HSE06 single points in our DFT code, 6 runs (110 atoms): 26 to 116 s each on 16 vCPUs (AMD EPYC)."]}